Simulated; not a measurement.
{"formula": "C6H2O2Cl4·3H2O", "space_group": "P-1", "property": "relaxed structure and formation energy", "method": {"name": "r²SCAN+rVV10", "program": "dft", "known_error": "On molecular and organic crystals with hydrogen in our tests, none with a Hubbard U, it put 14 formation energies 0.1 eV per atom below their measured enthalpies, and made volumes 5% too small, on average. Its competing phases and elements may have used any of our builds. Put on one zero, their energies agreed within 0.13 meV per atom in nine of ten, but about one magnetic run in fifty ended in another state."}, "notes": ["The hull is built from a list of measured and predicted phases of these elements, in the same method. Most of those were relaxed by a learned potential and then loosely by DFT, which in a few left the potential's cell as it was.", "The formation energy leaves out zero-point energy, which matters with so much hydrogen.", "The cohesive energy is relative to free atoms, and not to free molecules.", "A label such as C1 counts that element's sites, in the structure's order.", "The formation energy is relative to graphite, H₂ molecules, O₂ molecules and Cl₂ molecules.", "Our list of phases has no other structure of this formula, so none was compared.", "In a crystal of molecules, the gap in r²SCAN+rVV10 was typically 35 to 45% narrower than by G₀W₀ in our tests."], "structure": {"cell": {"a": 6.543, "b": 9.425, "c": 9.42, "alpha": 108.59, "beta": 110.34, "gamma": 91.13}, "sites": [["C", "2i", 0.1547, 0.3014, 0.3404], ["C", "2i", 0.1671, 0.4507, 0.3414], ["C", "2i", 0.23, 0.276, 0.4867], ["C", "2i", 0.2492, 0.57, 0.4891], ["C", "2i", 0.3108, 0.3953, 0.6345], ["C", "2i", 0.3197, 0.5435, 0.6352], ["H", "2i", -0.02, 0.1047, 0.1906], ["H", "2i", 0.0459, 0.3875, 0.1046], ["H", "2i", 0.0878, 0.6646, 0.1543], ["H", "2i", 0.1408, 0.1383, 0.8939], ["H", "2i", 0.1809, 0.7924, 0.1089], ["H", "2i", 0.3342, 0.0543, 0.854], ["H", "2i", 0.3155, 0.9968, 0.0647], ["H", "2i", 0.391, 0.0227, 0.2466], ["O", "2i", 0.0472, 0.726, 0.0859], ["O", "2i", 0.0779, 0.1901, 0.1956], ["O", "2i", 0.1001, 0.4806, 0.2042], ["O", "2i", 0.2107, 0.0465, 0.8885], ["O", "2i", 0.3841, 0.9493, 0.1457], ["Cl", "2i", 0.2231, 0.0913, 0.4799], ["Cl", "2i", 0.2575, 0.7515, 0.4858], ["Cl", "2i", 0.4005, 0.3602, 0.8121], ["Cl", "2i", 0.4194, 0.6928, 0.8148]], "relaxed_in": "r²SCAN+rVV10", "before_relaxation": {"source": "a measured one from the Crystallography Open Database", "space_group": "P-1", "cell": {"a": 6.676, "b": 9.5, "c": 9.556, "alpha": 108.02, "beta": 110.27, "gamma": 91.24}, "sites": [["C", "2i", 0.1601, 0.3034, 0.3476], ["C", "2i", 0.171, 0.45, 0.3455], ["C", "2i", 0.2312, 0.2782, 0.491], ["C", "2i", 0.2493, 0.5683, 0.4897], ["C", "2i", 0.3082, 0.3974, 0.6354], ["C", "2i", 0.3162, 0.5424, 0.6334], ["H", "2i", 0.017, 0.1209, 0.2079], ["H", "2i", 0.0633, 0.3989, 0.1318], ["H", "2i", 0.073, 0.665, 0.132], ["H", "2i", 0.14, 0.121, 0.889], ["H", "2i", 0.161, 0.768, 0.093], ["H", "2i", 0.294, 0.046, 0.848], ["H", "2i", 0.316, 0.978, 0.068], ["H", "2i", 0.386, 0.005, 0.23], ["O", "2i", 0.0509, 0.7236, 0.0839], ["O", "2i", 0.0889, 0.1924, 0.2043], ["O", "2i", 0.1065, 0.4796, 0.2087], ["O", "2i", 0.2026, 0.0446, 0.8836], ["O", "2i", 0.3866, 0.9497, 0.145], ["Cl", "2i", 0.2247, 0.096, 0.4882], ["Cl", "2i", 0.2572, 0.7481, 0.4838], ["Cl", "2i", 0.3946, 0.3635, 0.8122], ["Cl", "2i", 0.4111, 0.6911, 0.8094]]}}, "values": {"formation_energy_eV_per_atom": -0.646, "energy_above_hull_meV_per_atom": 156, "cohesive_energy_eV_per_atom": 4.32, "band_gap_eV": 3.16, "gap_is_direct": true, "least_direct_gap_eV": 3.16, "density_g_per_cm3": 1.96, "volume_Å3_per_atom": 11.1, "magnetic_order": "none", "dimensions_of_bonding": 0, "is_polar": false, "nearest_neighbours_Å": {"H–O": 0.97, "C–O": 1.34, "C–C": 1.39, "C–Cl": 1.71}, "neighbours": {"C1 and C2": "1 O at 1.34 Å and 2 C at 1.39 to 1.41 Å", "C3, C4, C5 and C6": "2 C at 1.39 to 1.40 Å (119 to 122° apart) and 1 Cl at 1.71 to 1.72 Å", "H1 and H2": "1 O at 1.00 Å, facing 1 O at 1.65 to 1.66 Å (O–H···O 159 to 162°)", "H3, H4, H5, H6 and H7": "1 O at 0.97 to 0.99 Å, facing 1 O at 1.78 to 1.93 Å (O–H···O 156 to 166°)", "H8": "1 O at 0.97 Å, facing 1 O at 2.62 Å (O–H···O 110°)", "O1, O4 and O5": "2 H at 0.97 to 0.99 Å (104 to 109° apart)", "O2 and O3": "1 H at 1.00 Å and 1 C at 1.34 Å", "Cl1, Cl2, Cl3 and Cl4": "1 C at 1.71 to 1.72 Å"}, "lowest_mixture_of_other_formulas": [{"formula": "(H3O)Cl", "space_group": "R3m", "share_of_atoms": 0.435, "formation_energy_eV_per_atom": -0.969, "structure_is_from": "the Materials Project"}, {"formula": "CO2", "space_group": "Pa-3", "share_of_atoms": 0.196, "formation_energy_eV_per_atom": -1.384, "structure_is_from": "the Materials Project"}, {"formula": "C", "share_of_atoms": 0.196}, {"formula": "HCl", "space_group": "Cmc2_1", "share_of_atoms": 0.174, "formation_energy_eV_per_atom": -0.632, "structure_is_from": "the Materials Project"}], "energy_above_that_mixture_meV_per_atom": 156}, "measured": ["Measured at 115 K: a = 6.676 Å, b = 9.500 Å, c = 9.556 Å, α = 108.02°, β = 110.27° and γ = 91.24° (Filthaus et al., Organometallics, 2012; COD 4078231). The relaxed volume is 4.5% smaller. In the measured cell, the relaxed fractional coordinates put every atom but H within 0.09 Å of its measured place, and every H within 0.26 Å. A measured place of H is often rough, above all where it was found with X-rays, which hardly see H and put it too near the atom that it is bonded to.", "Measured: volume 11.63 Å³/atom (115 K, diffraction)."], "notes_on_the_results": {"notes": ["DFT reaches this structure both by itself and after a learned potential has taken the relaxation's first steps. No distortion of lower symmetry was looked for, except any that an order of spins or orbitals brings, so the crystal may be unstable against one.", "The strongest bonds, judged by their lengths, form separate C₆H₂O₂Cl₄ and H₂O groups, and the shortest contact between those is H–O at 1.65 Å. Between atoms other than H it is O–O at 2.61 Å.", "The relaxed crystal is itself among the listed phases, and the Materials Project or the COD lists a sample in its space group.", "No moments survive from a start with parallel spins.", "The band gap is direct, at Γ. The valence bands are as high at the zone-boundary point k = (0, 0.5, 0), to within 0.01 eV. Here k is in the reciprocal axes of the conventional cell."]}, "run_times": {"relaxation_and_ground_state": ["The learned potential PET-MAD, first guess at the structure, which DFT may not use (46 atoms): 35 s on 4 vCPUs (AMD EPYC).", "r²SCAN+rVV10 single point, 2 runs (46 atoms, 24 k-points, spin-polarised): 10 to 16 s each on 16 vCPUs (AMD EPYC).", "r²SCAN+rVV10 relaxation, 3 runs (46 atoms): from 15 s (12 k-points, 9 steps) to 23 s (24 k-points, 10 steps) on 16 vCPUs (AMD EPYC), summing to 56 s.", "r²SCAN+rVV10 single point with band energies, 2 runs (46 atoms, 24 k-points): 8 s (bands at 15 k-points) and 53 s (bands at 116 k-points) on 16 vCPUs.", "Together these used 40 vCPU-minutes."]}}